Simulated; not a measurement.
{"formula": "MgPdSn", "space_group": "F-43m", "property": "electron–phonon coupling and superconductivity", "method": {"name": "Harmonic phonons and their coupling to the electrons by linear response in PBEsol, with spin–orbit coupling, and then the isotropic Eliashberg equations, with an assumed μ* of 0.13, the conventional value (arXiv:cond-mat/9604124), which we take at the phonons' root mean square energy", "program": "dft", "known_error": "In our tests on 11 heavy superconductors it gave 0.4 to 3.4 times the measured transition temperatures, and typically 0.8 times."}, "notes": ["The mesh of phonons stands for a supercell 13 Å wide. The electrons' smearing of 0.4 eV, with which the phonons were calculated, can hide a weak charge-density wave. For the sums over the Fermi surface, the phonons and their coupling were interpolated onto a much denser mesh.", "A transition temperature of zero means that none was found down to 0.1 K.", "It's in PBEsol since we don't run r²SCAN's linear response with spin–orbit coupling."], "caution": "Some of these results are doubtful; see the notes after them.", "values": {"electron_phonon_coupling_lambda": 0.32, "lambda_by_the_element_that_moves": {"Mg": 0.06, "Pd": 0.13, "Sn": 0.13}, "three_lowest_branches_share_of_lambda_percent": 56, "most_strongly_coupled_share_of_the_zone_that_gives_half_of_lambda_percent": 44, "superconducting_temperature_K": 0.0, "superconducting_temperature_at_other_mu_star_K": {"0.10": 0.11, "0.16": 0}, "superconducting_temperature_anisotropic_K": 0.0, "sommerfeld_coefficient_with_phonon_enhancement_mJ_per_K2_per_mol_of_formula_units": 4.0, "states_of_both_spins_at_fermi_level_per_eV_per_atom": 0.43, "plasma_energy_eV": 7.4, "root_mean_square_fermi_speed_1e6_m_per_s": 1.0, "coupling_weighted_logarithmic_mean_phonon_energy_meV": 12, "coupling_weighted_root_mean_square_phonon_energy_meV": 16, "lambda_times_mean_square_phonon_energy_meV2": 83, "phonon_energy_below_which_half_of_lambda_lies_meV": 14, "highest_phonon_energy_meV": 30}, "structure": {"cell": {"a": 6.3}, "sites": [["Mg", "4a", 0, 0, 0], ["Pd", "4c", 0.25, 0.25, 0.25], ["Sn", "4b", 0.5, 0.5, 0.5]], "relaxed_in": "r²SCAN", "starting_structure": "a calculated one, made by putting other elements into a structure from the Materials Project or the Crystallography Open Database and relaxing it with the learned potential PET-OMat"}, "ground_state": {"method": "r²SCAN", "program": "dft", "energy_above_hull_meV_per_atom": 0, "magnetic_order": "none"}, "notes_on_the_results": {"notes": ["The values aren't for the structure given, but for the one to which it relaxes again in PBEsol without spin–orbit coupling, where its volume is 1.3% smaller.", "With an eighth of the points on the mesh for the Fermi surface, λ comes out within 1%. The full mesh's density of states is within 3% of the converged one. The phonons' own mesh wasn't refined. The phonons were calculated directly at none of the wavevectors that would double the primitive cell, so an instability there could be missed."]}, "run_times": {"this_property": ["PBEsol single point (3 atoms, 5×5×5 k-mesh): 4 s on 4 vCPUs (Intel Xeon).", "PBEsol relaxation, 2 runs (3 atoms): 7 s (9×9×9 k-mesh, 5 steps) and 14 s (15×15×15 k-mesh, 4 steps) on 4 vCPUs (Intel Xeon).", "PBEsol+SOC DFPT electron–phonon coupling with its ground state, Boltzmann resistivity and Eliashberg equations (3 atoms, 9×9×9 k-mesh, 3×3×3 q-mesh, 22×22×22 fine k- and q-mesh): 4.3 min on 60 vCPUs (AMD EPYC).", "Together these used 4.3 vCPU-hours."]}}